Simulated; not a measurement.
{"formula": "Ba4NS", "space_group": "C2/m", "property": "electric field gradients and quadrupole couplings", "method": {"name": "r²SCAN+rVV10", "program": "dft", "known_error": "These runs use the DFT code's usual PAW data, as the ground state did."}, "notes": ["The gradients are for atoms at rest. Vzz is the tensor's principal value of largest size. A coupling is the size of eQVzz/h, for the isotope's tabulated quadrupole moment Q (Stone, IAEA, INDC(NDS)-0833, 2021). A site's number counts its element's sites in the structure's order.", "The gradients are those of the magnetic state, whose order, uneven filling of the orbitals or slight distortion can give a site a gradient or an asymmetry that the structure's symmetry forbids. Where it makes a site's atoms differ, the largest is given. An NQR line leaves out the hyperfine field of that order, which would split it."], "caution": "Some of these results are doubtful; see the notes after them.", "structure": {"cell": {"a": 15.407, "b": 4.163, "c": 7.499, "beta": 101.66}, "sites": [["Ba", "4i", 0.1101, 0, 0.7556], ["Ba", "4i", 0.3966, 0, 0.8117], ["N", "2a", 0, 0, 0], ["S", "2d", 0, 0.5, 0.5]], "relaxed_in": "r²SCAN+rVV10", "starting_structure": "a calculated one from the Alexandria database"}, "values": {"sites": {"Ba1": {"Vzz_1e21_V_per_m2": 9.89, "asymmetry": 0.61, "isotope": "137Ba", "quadrupole_coupling_size_MHz": 56.4, "highest_NQR_line_MHz": 29.9}, "Ba2": {"Vzz_1e21_V_per_m2": 5.42, "asymmetry": 0.01, "isotope": "137Ba", "quadrupole_coupling_size_MHz": 30.9, "highest_NQR_line_MHz": 15.5}, "N": {"Vzz_1e21_V_per_m2": -0.68, "asymmetry": 0.18, "Vzz_axis": "at 14° to its shortest bond (to Ba)", "isotope": "14N", "quadrupole_coupling_size_MHz": 0.337, "highest_NQR_line_MHz": 0.268}, "S": {"Vzz_1e21_V_per_m2": 1.09, "asymmetry": 0.81, "isotope": "33S", "quadrupole_coupling_size_MHz": 1.82, "highest_NQR_line_MHz": 1.01}}}, "ground_state": {"method": "r²SCAN+rVV10", "program": "dft", "energy_above_hull_meV_per_atom": 93, "magnetic_order": "ferromagnetic", "kind_of_order_is_decided_in_this_method": false}, "notes_on_the_results": {"notes": ["At Ba1, Ba2 and S, a coarser mesh of k-points may change the gradient by up to a quarter, or by 0.04 × 10²¹ V/m² where it is small.", "Where the asymmetry is near 1, Vzz's sign and axis say little.", "The remaining notes are on the crystal's structure and ground state.", "The magnetic order is undecided, since no order with opposed spins was tried. DFT often gives a metal weak moments that the real one lacks, so this one's may not be real."]}, "run_times": {"this_property": ["r²SCAN+rVV10 single point with electric field gradients (6 atoms, 1,920 k-points, spin-polarised): 68 s on 16 vCPUs (Intel Xeon).", "r²SCAN+rVV10 single point with electric field gradients on a coarser k-mesh as a check (6 atoms, 960 k-points, spin-polarised): 24 s on 16 vCPUs (Intel Xeon).", "Together these used 25 vCPU-minutes."]}}